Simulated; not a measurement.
{"formula": "Ta3WMo8", "space_group": "P1", "property": "orbital make-up of the electronic states", "method": {"name": "r²SCAN, with Löwdin's projections of the states", "program": "our DFT code", "known_error": "In our tests on 61 crystals, our DFT code and VASP agreed within 0.05 eV on a centre and 1 point on a share nine times in ten, but another choice of orbitals often changes a share by 10 to 60% of itself, and typically moves a centre by 0.1 eV, or by 0.3 for an early metal's d and 0.7 for a metal's p."}, "notes": ["Our DFT code projects the states on free atoms' orbitals, made orthogonal by Löwdin's method, and our own script averages over energy, so counts and shares are approximate.", "A shell's centre is the mean energy of the middle 80% of its filled states, over all its element's atoms, and its marks are the means around their 10% and 90% points. Its count includes its share of the bonds, so a formally empty shell has one too.", "Energies are from the Fermi level, and states are counted down to −17 eV. A shell may have gaps between its marks, so its centre is a mean and needn't be a level. Weight in a distant band can pull a mark far out, and the centre too.", "Densities of states are of both spins, and are converged to about 5%, except beside narrow peaks and in dips. Those at the Fermi level are averaged over about 0.1 eV, so beside a steep edge they take in its tail.", "The rest of the states lies in shells that aren't named, such as most elements' outer s, or in no orbital, as between the atoms. Most metals' empty p shells aren't projected on, so their neighbours' counts and shares take in part of that weight.", "These states are calculated without spin–orbit coupling, which would split Ta 5d and W 5d."], "caution": "The crystal's structure or ground state is in some doubt; see the notes after the results.", "values": {"filled_shells": {"Ta 5d": {"electrons_per_atom": 3.9, "centre_eV": -2.46, "lower_mark_eV": -4.5, "upper_mark_eV": -0.8}, "W 5d": {"electrons_per_atom": 4.9, "centre_eV": -2.65, "lower_mark_eV": -4.5, "upper_mark_eV": -0.9}, "Mo 4d": {"electrons_per_atom": 5.2, "centre_eV": -2.62, "lower_mark_eV": -4.5, "upper_mark_eV": -1.0}}, "states_at_the_fermi_level_per_eV_per_atom": 0.43, "mean_states_per_eV_per_atom_in_ranges_from_the_fermi_level": {"−1.5 to 0 eV": 0.92, "−0.3 to 0 eV": 0.41, "0 to 0.3 eV": 0.44, "0 to 1.5 eV": 0.66}, "shares_at_the_fermi_level_percent": {"Mo 4d": 56, "Ta 5d": 20, "W 5d": 6, "the rest": 19}, "states_at_the_fermi_level_per_eV_per_atom_of_its_element": {"Ta 5d": 0.33, "W 5d": 0.3, "Mo 4d": 0.36}}, "structure": {"cell": {"a": 5.294, "b": 6.377, "c": 6.932, "alpha": 103.02, "beta": 110.25, "gamma": 107.85}, "sites": [["Ta", "1a", 0, 0, 0], ["Ta", "1a", 0.0035, 0.6587, 0.6623], ["Ta", "1a", 0.4957, 0.7483, 0.4986], ["W", "1a", 0.4985, 0.087, 0.8354], ["Mo", "1a", 0.0015, 0.1664, 0.6653], ["Mo", "1a", 0.4956, 0.2451, 0.4956], ["Mo", "1a", 0.5003, 0.5775, 0.8326], ["Mo", "1a", 0.5026, 0.4155, 0.1654], ["Mo", "1a", 0.5028, 0.915, 0.1633], ["Mo", "1a", 0.9965, 0.3281, 0.3297], ["Mo", "1a", 0.9966, 0.8315, 0.3318], ["Mo", "1a", 0.9996, 0.4971, 0.001]], "relaxed_in": "r²SCAN", "starting_structure": "a calculated one from the Alexandria database"}, "ground_state": {"method": "r²SCAN", "program": "our DFT code", "energy_above_hull_meV_per_atom": 31, "magnetic_order": "none"}, "notes_on_the_results": {"notes": ["Within 1.5 eV of the Fermi level the density of states, per eV and atom and averaged over about 0.1 eV, is highest (1.63) at −1.40 eV. Within 1.5 eV of the Fermi level it is lowest (0.41) at −0.20 eV.", "The remaining notes are on the crystal's structure and ground state.", "Another structure of this formula, one built by analogy with a form of Ta₃VMo₈, in space group Immm, lies 31 meV per atom below the crystal."]}, "run_times": {"this_property": ["Our DFT code, r²SCAN single point with density of states (12 atoms, 336 k-points, 1,980-point k-mesh for the density of states): 5.5 min on 16 vCPUs (Intel Xeon)."]}}